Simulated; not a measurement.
{"step": "SiCl2N(C(CH3)(NCH3))(CH3)* → Me-amd* + SiCl2*", "abbreviations": {"Me-amd": "N,N'-dimethylacetamidinate, C4H9N2"}, "face": "MnP-type RhSi(011)", "about": "Part of a network of reactions for the thermal atomic layer deposition of RhSi on itself. The slab was cut from the crystal at rev-vdW-DF2's lattice (a = 5.570, b = 3.107, c = 6.393 Å), and is 7.0 Å thick, with its lowest 50% of atoms held and Si outermost. In rev-vdW-DF2 it had the lowest surface energy of 38 endings of 9 low-index faces that aren't polar, each in its smallest cell, at chemical potentials midway between those of the film's equilibria with its two neighbouring solids. In rev-vdW-DF2's tests of this slab with Cl, CO and an adatom, a finer k-mesh than the energies' moved an energy of adsorption by up to 0.02 eV (1.2%), and more held layers by 0.05 eV (3.8%), where the percentages are of those energies' mean size. The film is taken to be this form of the crystal, though it may grow in another, or be amorphous.", "method": "Plane-wave PAW DFT in our DFT code. rev-vdW-DF2 made the structures and vibrations, from starts that learned potentials proposed, and r²SCAN+rVV10, optB88-vdW and RPBE are single points on those structures. optB88-vdW is close kin to rev-vdW-DF2, so their agreement shows little, and RPBE has no dispersion, so it binds large fragments too weakly. A star marks what is adsorbed. Each fragment is alone in its cell on a clean face, where a film that grows is crowded and rough. Energies are electronic, with no zero-point energy unless they say so. The slab is Rh48Si48, with its lowest 48 atoms held, in a cell of 1.58 nm² by 25 Å, with a dipole correction. Its k-mesh is 2×2 shifted for structures and 2×2 shifted for energies, which are extrapolated from a Gaussian smearing of 0.2 eV. Each energy had a search for lower electronic states. rev-vdW-DF2's also tested for a magnet, and the other methods have spin only where it found one. Wavenumbers are with the slab held still, so by the reduced mass the stretch of a bond to one of its atoms is too low, by up to about half where that atom is much the lighter. Reactants and products are each at their lowest found, and apart, from runs that aren't among those timed here. Atoms count as bonded within 1.22 times the sum of their covalent radii plus 0.1 Å, and hollows of different stacking aren't told apart.", "search": "The learned potential PET-MAD began 18 scans and 40 guesses with the bonds half made, and refined the lowest, which it also tried at 24 other places. Another learned potential climbed from 32 copies of the lowest tops. DFT tried 3 of the lowest paths, and a lower one may exist. Moves between sites and conformers are taken to be faster than the step. One calculator jumped between all these structures, which is the likely cause of any warning on its trajectory's energy.", "known_errors": ["Against 15 barriers of small molecules on Ru, Rh, Ir and NiAl, derived from measurements (three are those of functionals that match molecular beams, one of them RPBE), the mean absolute error was 0.41 eV (46% of the mean size) in rev-vdW-DF2, 0.50 (55%) in r²SCAN+rVV10, 0.35 (39%) in optB88-vdW and 0.16 (18%) in RPBE. On average rev-vdW-DF2 put the 7 from the gas 0.56 eV (77%) too low, the 5 splittings on the surface 0.29 eV (31%) too low and the 3 recombinations 0.28 eV (22%) too high. In rev-vdW-DF2, 29 differences between them of over 0.2 eV (0.87 on average) were 58% off, and 86% had the right sign. So rev-vdW-DF2 missed our pass mark (0.2 eV and 25%, with differences under 50% off and 85% right in sign). RPBE met it. Trends between faces are barely tested. No measured case had a halogen, a precursor or a large ligand, or was on Mo or a silicide.", "A random 162 steps were searched again on PET-MAD alone, about three times as hard and from another seed. In rev-vdW-DF2 its top was over 0.1 eV lower (about 14% of a typical barrier) in 24, and that much higher in 11. Only 10 of the lower ones were converged saddles that lead to the products, and those were at most 0.5 eV lower.", "As a test of the program alone, VASP made r²SCAN+rVV10 single points on the same structures for 1099 steps of smaller fragments without spin. Its barriers differed from our DFT code's by a mean 0.004 eV (0.6% of their mean size), and by at most 0.03."], "outcome": "The top is a saddle that was converged on DFT's forces, with a negative curvature along its mode. DFT relaxations from its two sides gave the structures before and after it. Those could stop at 0.05 eV/Å, so either may be a shelf and no true minimum.", "top_above_the_reactants_eV": {"rev-vdW-DF2": 0.54, "r²SCAN+rVV10": 0.67, "optB88-vdW": 0.58, "RPBE": 0.65, "range": "0.13 eV, 21% of their mean size (0.13 eV without RPBE)"}, "reaction_energy_eV": {"rev-vdW-DF2": -0.07, "r²SCAN+rVV10": -0.02, "optB88-vdW": -0.05, "RPBE": -0.38, "range": "0.36 eV, 277% of their mean size (0.05 eV without RPBE)", "signs": "too near zero to tell"}, "rates": {"about": "By transition-state theory, at kT/h over the highest in free energy of the top and the two sides, with no tunnelling, diffusion or count of equivalent paths. Where two fragments meet, a constant is per site, and is to be multiplied by both coverages. The adsorbate's atoms vibrate harmonically on a rigid slab, with imaginary modes and those under 50 cm⁻¹ raised to that, which understates the entropy of what is loosely bound.", "°C": [200, 300, 400], "forward": {"rev-vdW-DF2_zero_point_change_to_the_top_eV": -0.03, "rev-vdW-DF2_prefactor_over_the_top_at_300_°C_per_s": "3.0e+12", "log10_rate_constant_per_s": {"rev-vdW-DF2": [7.1, 8.0, 8.7], "r²SCAN+rVV10": [5.6, 6.8, 7.7], "optB88-vdW": [6.6, 7.7, 8.4], "RPBE": [5.8, 7.0, 7.9], "range": [1.5, 1.2, 1.0], "range_without_RPBE": [1.5, 1.2, 1.0]}}, "backward": {"rev-vdW-DF2_zero_point_change_to_the_top_eV": -0.01, "rev-vdW-DF2_prefactor_over_the_top_at_300_°C_per_s": "7.7e+11", "log10_rate_constant_per_s": {"rev-vdW-DF2": [5.5, 6.6, 7.4], "r²SCAN+rVV10": [4.6, 5.9, 6.8], "optB88-vdW": [5.3, 6.4, 7.2], "RPBE": [1.0, 2.9, 4.3], "range": [4.5, 3.7, 3.1], "range_without_RPBE": [0.9, 0.7, 0.6]}}}, "in_rev-vdW-DF2": {"apart": {"SiCl2N(C(CH3)(NCH3))(CH3)*": "N to 1 Si; Si to 1 Rh", "Me-amd*": "N to 1 Si (×2)", "SiCl2*": "Si to 2 Rh"}, "along_the_path": {"before": {"eV_against_the_top_on_the_structures_mesh": -0.53, "parting_N11–Si16_Å": 1.86, "bonded": "N to 1 Si; Si to 1 Rh"}, "top": {"eV_against_the_top_on_the_structures_mesh": 0.0, "parting_N11–Si16_Å": 2.2, "bonded": "N to 1 Si (×2); Si to 2 Rh"}, "after": {"eV_against_the_top_on_the_structures_mesh": -0.57, "parting_N11–Si16_Å": 3.38, "bonded": "N to 1 Si (×2); Si to 2 Rh"}}, "at_the_top": {"bonds_to_the_slab_Å": {"N5–Si(s)": [1.9], "N11–Si(s)": [2.12], "Si16–Rh(s)": [2.34, 2.53]}, "own_bonds_Å": {"C1–N5": 1.48, "N5–C6": 1.33, "C6–C7": 1.5, "C6–N11": 1.4, "N11–C12": 1.49, "N11–Si16": 2.2, "Si16–Cl17": 2.14, "Si16–Cl18": 2.12}, "bader_charge_e": -0.38, "bader_charges_e": {"C1": 0.29, "N5": -1.34, "C6": 0.94, "C7": 0.02, "N11": -1.28, "C12": 0.29, "Si16": 1.83, "Cl17": -0.71, "Cl18": -0.74}, "work_function_eV": {"clean": 4.84, "with_it": 3.91}, "d_band_centre_of_the_bonded_atoms_when_clean_eV": -2.07, "largest_move_of_a_slab_atom_Å": 0.2, "wavenumbers_cm-1": "117i 35 42 64 80 89 110 120 128 165 208 220 237 246 266 291 350 363 395 447 465 474 498 566 587 797 924 996 1005 1081 1084 1092 1112 1139 1257 1349 1367 1401 1407 1415 1438 1442 1453 1465 1487 2928 2944 2953 2992 3013 3021 3021 3044 3102", "structure_Å": "C1 0.00 0.00 2.64; H2 0.72 -0.83 2.71; H3 0.47 0.79 2.04; H4 -0.23 0.40 3.64; N5 -1.23 -0.42 1.94; C6 -2.09 -1.22 2.58; C7 -1.70 -1.82 3.89; H8 -0.64 -1.68 4.11; H9 -2.28 -1.38 4.72; H10 -1.91 -2.90 3.89; N11 -3.36 -1.53 2.08; C12 -4.16 -2.44 2.94; H13 -5.14 -2.58 2.47; H14 -4.32 -2.02 3.95; H15 -3.68 -3.42 3.01; Si16 -4.35 0.28 1.31; Cl17 -6.03 -0.08 2.59; Cl18 -3.42 1.77 2.49; Si(s) -1.24 0.16 0.14; Si(s) -3.56 -2.34 0.13; Rh(s) -3.45 -0.09 -0.81; Rh(s) -6.04 0.93 -0.46"}}, "run_times": ["a search for a fragment's poses with the learned potential PET-MAD (114 atoms): 797 s on 16 vCPUs (AMD EPYC).", "a search for a step's saddles with the learned potential PET-MAD (114 atoms): 1,230 s on 16 vCPUs (AMD EPYC).", "rev-vdW-DF2 search for a saddle and its ends in our DFT code, with the learned potential PET-MAD choosing the steps (114 atoms): 1,109 s on 16 vCPUs (AMD EPYC).", "rev-vdW-DF2 relaxation of a slab in our DFT code (96 atoms): 34 s on 16 vCPUs (AMD EPYC).", "rev-vdW-DF2 single point on a slab in our DFT code, with a search for lower electronic states, 3 runs (96 to 114 atoms): 30 to 430 s each on 16 vCPUs (AMD EPYC, Intel Xeon).", "r²SCAN+rVV10 single point on a slab in our DFT code, with a search for lower electronic states, 2 runs (96 to 114 atoms): 138 to 190 s each on 16 vCPUs (AMD EPYC).", "optB88-vdW single point on a slab in our DFT code, with a search for lower electronic states, 2 runs (96 to 114 atoms): 26 to 83 s each on 16 vCPUs (AMD EPYC, Intel Xeon).", "RPBE single point on a slab in our DFT code, with a search for lower electronic states, 2 runs (96 to 114 atoms): 19 to 90 s each on 16 vCPUs (AMD EPYC, Intel Xeon).", "searches for saddles and their ends with a learned potential, and not DFT (114 atoms): 13 s on one shared H100.", "rev-vdW-DF2 force constants of an adsorbate by finite differences in our DFT code, 3 runs (114 atoms): 913 to 3,180 s each on 16 vCPUs (AMD EPYC, Intel Xeon)."]}